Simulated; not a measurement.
{"formula": "Hf2Zn2Sn", "space_group": "Cmmm", "property": "optical response and colour of a metal", "method": {"name": "r²SCAN", "program": "dft", "known_error": "In our tests on 21 metals, its reflectance near 633 nm missed the measured one by 4 percentage points in the median, but by 19 to 28 in copper, TiN and AuAl₂, and in an earlier test by 38 in VN."}, "notes": ["The spectrum is that of independent particles, without local fields or spin–orbit coupling. The free electrons' damping isn't calculated, but taken as 0.1 eV. The transitions between bands are smeared by 0.1 eV, and their lifetimes, which would smooth peaks and dips, are left out.", "A reflectance is a flat surface's at normal incidence, and the colour is that of its mirror reflection in daylight. They and ε are means over polarisations. The film is free-standing and has that mean ε, and the sunlight is AM1.5G. The sphere is far smaller than the wavelength, and a value for a range is a mean over photon energy.", "The lowest plasmon is taken as the first energy at which ε₁ rises through zero with an ε₂ under 2, or under 5 if that zero is sharp. The strongest peak of energy loss can lie far higher. Over 8 eV ε₁ often grazes zero, so the plasmon can be many eV wide, and another zero could have counted. Its energy hasn't been tested against measurement."], "structure": {"cell": {"a": 4.272, "b": 13.366, "c": 3.212}, "sites": [["Hf", "4i", 0, 0.1213, 0], ["Zn", "4j", 0, 0.2966, 0.5], ["Sn", "2c", 0.5, 0, 0.5]], "relaxed_in": "r²SCAN", "starting_structure": "a calculated one from the Alexandria database"}, "values": {"unscreened_plasma_energy_of_free_electrons_eV": 3.66, "least_unscreened_plasma_energy_over_polarisations_eV": 3.42, "polarisation_of_plasmon_and_onset": "along c", "lowest_plasmon_eV": 16.04, "interband_onset_eV": null, "reflectance_percent": {"450 nm": 51, "550 nm": 52, "633 nm": 57, "650 nm": 57}, "permittivity_at_633_nm": {"ε1": -0.3, "ε2": 24}, "interband_ε2": {"0.5 eV": 24, "0.75 eV": 37, "1 eV": 40, "1.25 eV": 33, "1.5 eV": 29, "2 eV": 23, "3 eV": 16, "5 eV": 11}, "plasmonic_quality_−ε1/ε2_at_633_nm": 0.01, "colour_CIELAB": {"L*": 78, "a*": 2, "b*": 2, "C*": 3}, "sunlight_absorbed_by_an_opaque_piece_percent": 44, "daylight_through_a_10_nm_film_percent": 22, "width_of_hyperbolic_range_eV": 0.0, "absorption_of_a_small_sphere_in_water_um2_per_um3": {"400 to 700 nm": 13, "700 to 1350 nm": 4.1}, "mean_interband_ε2_from_800_to_2500_nm": 34}, "ground_state": {"method": "r²SCAN", "program": "dft", "energy_above_hull_meV_per_atom": 55, "magnetic_order": "none"}, "notes_on_the_results": {"notes": ["The free electrons' plasma energy is 3.66 eV (3.4 along a, 3.5 along b and 4.1 along c). The plasmon is given for light polarised along c, where the crystal conducts best. That polarisation's ε₁ first rises through zero at 0.56 eV, but with an ε₂ of 35 that is too damped to count as a plasmon. The lowest zero that is sharp, or has little loss, is the plasmon at 16.04 eV.", "Up to 8 eV, the mean ε₂ of the transitions between bands has a local peak of 40 at 1.0 eV. For light polarised along c, the ε₂ of the transitions between bands is already over 1 at 0.3 eV, the lowest energy that is looked at, so no onset is given. A clear window, in which it stays under 1 just above the plasmon, is looked for only where the plasmon lies under 5 eV.", "At 633 nm, by axis, ε is 5.7 + 21i along a, −4.6 + 24i along b and −1.9 + 28i along c. Depending on the polarisation, it reflects 51% along a, 60% along b and 60% along c, a contrast of 10 points by the unrounded values.", "The absorption of a small sphere of it in water has no strong, clear peak between 0.5 and 5 eV, but rises to 48 μm² per μm³ by 5 eV. The sphere's plasmon needs ε₁ near −3.5 and a small ε₂.", "From 2.69 eV to 4.52 eV, ε₁ is negative for one polarisation and positive for another, and that is the widest of several such stretches. But to count as hyperbolic it has to be larger in size than ε₂ in both, and no such range is 0.05 eV wide. Within that stretch it comes nearest at 3.28 eV, where ε is 1.8 + 16i along a, 5.0 + 14i along b and −3.5 + 14i along c."]}, "run_times": {"this_property": ["r²SCAN single point with independent-particle optics (5 atoms, 640 k-points, 160-point k-mesh for the optics, 84 bands, k·p interpolation between the k-points): 43 s on 4 vCPUs (AMD EPYC)."]}}